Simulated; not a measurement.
{"formula": "NiIrTeO6", "space_group": "P-31c", "property": "Mössbauer parameters", "of": {"nucleus": "193Ir"}, "method": {"name": "r²SCAN", "program": "dft", "known_error": "These runs use the DFT code's usual PAW data, as the ground state did."}, "notes": ["The hyperfine field rests on the calculated magnetic order, leaves out its orbital and dipolar parts, which can be as large, and isn't given as a value. It has hardly been tested at this nucleus, and may be several times off.", "Spin–orbit coupling is left out, which can move the gradients at and beside Ir and Te. In our tests it moved some heavy elements' by next to nothing, and Bi's in Bi₂Se₃ by over half.", "The gradients are those of the magnetic state, whose order, uneven filling of the orbitals or slight distortion can give a site a gradient or an asymmetry that the structure's symmetry forbids.", "The gradient at Ir depends on how its open d shell is filled, which spin–orbit coupling, left out here, can change. In our tests on four salts of Fe with nearly degenerate d orbitals, the splittings were mostly 1.6 to 3 times too large.", "The remaining notes are on the crystal's structure and ground state.", "The magnetic orders were compared without spin–orbit coupling, which is strong on Ir, and can change which is lowest.", "r²SCAN+U can choose the wrong magnetic order, or give one to a crystal that really has none."], "caution": "The crystal's structure or ground state is in some doubt; see the notes after the results.", "values": {"sites": {"Ir": {"isomer_shift_mm_per_s": -0.91, "quadrupole_splitting_mm_per_s": 3.06, "Vzz_1e21_V_per_m2": 19.9, "asymmetry": 0, "Vzz_axis": "along c", "contact_hyperfine_field_T": null}}}, "structure": {"cell": {"a": 5.147, "c": 8.687}, "sites": [["Ni", "2b", 0, 0, 0], ["Ir", "2c", "1/3", "2/3", 0.25], ["Te", "2d", "2/3", "1/3", 0.25], ["O", "12i", 0.0052, 0.349, 0.6311]], "relaxed_in": "r²SCAN+U (U = 2.4 eV on Ni)", "starting_structure": "a calculated one from the Alexandria database"}, "ground_state": {"method": "r²SCAN+U", "program": "dft", "energy_above_hull_meV_per_atom": 91, "magnetic_order": "ferrimagnetic", "kind_of_order_is_decided_in_this_method": false}, "notes_on_the_results": {"notes": ["The parameters are for atoms at rest. Velocities are for the γ ray of 73 keV. They are calculated without the U, on the structure and in the magnetic order that r²SCAN+U gave. The splitting has the sign of eQVzz, for the ground level's tabulated quadrupole moment Q of +751 mb (Stone, IAEA, INDC(NDS)-0833, 2021).", "At Ir the calculation gives a contact hyperfine field of −17.8 T, counted as positive along the crystal's net spin moment.", "By Löwdin's projections in the DFT code, Ir's d orbitals hold 7.00 electrons, and dxy + dx²−y² − (dxz + dyz)/2 − dz² is +0.08, with z along the axis of Vzz. These counts move charge from anions to cations, so they compare only between sites with like neighbours, and to about 0.03 electron. A positive imbalance makes Vzz more positive, but uneven p orbitals, which aren't counted, often outweigh it.", "The isomer shift is against Ir metal, from the density at the nucleus by a straight line that is fitted to the measured shifts of 7 sites. So few sites make the known error itself unsure, and five of them are complex ions, which we calculated in salts of our own choice.", "The remaining notes are on the crystal's structure and ground state.", "The magnetic order is undecided, since the lowest states are too close to rank with confidence.", "The Ir ions lie on a symmetry axis and, by a rough count from the net moment, may have their d level partly filled. Uniform strains that split it led to no clearly lower state, but no run started from a Jahn–Teller distortion that alternates from ion to ion. So r²SCAN+U could have missed a gap that needs such a distortion, or an order of the orbitals or charges.", "The electrons with a U may settle in several states, and this is the lowest that a search found in this cell.", "The crystal comes out as a metal with its U, which suits insulators: a U favours moments, and an order of charges or orbitals that would open a gap can be missed.", "We don't give the band gap with spin–orbit coupling, which is in doubt."]}, "run_times": {"this_property": ["r²SCAN single point with electric field gradients (18 atoms, 1,029 k-points, spin-polarised): 50 s on 16 vCPUs (AMD EPYC).", "r²SCAN single point with electric field gradients on a coarser k-mesh as a check (18 atoms, 600 k-points, spin-polarised): 2.5 min on 4 vCPUs (Intel Xeon).", "r²SCAN single point (18 atoms, 48 k-points, spin-polarised): 33 s on 4 vCPUs (AMD EPYC).", "r²SCAN single point, 2 runs (18 atoms, 600 k-points, spin-polarised): 52 to 60 s each on 16 vCPUs (AMD EPYC).", "Together these used 55 vCPU-minutes."]}}